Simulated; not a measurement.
{"formula": "ZnCr2O4", "space_group": "Fd-3m", "property": "the optical frequencies, with the atoms that move in each", "method": {"name": "lattice dynamics at Γ, starting from the crystal as relaxed in RPBE", "program": "our DFT code", "run_in": "RPBE", "as_run": ["Our DFT code calculated the vibrations at Γ by perturbation theory in RPBE, for the relaxed crystal, in its magnetic order and averaged over that order's domains."], "in_general": "The harmonic frequencies at the zone centre of the primitive cell are calculated in the ground state's own method and magnetic order, for a metal or an insulator. They leave out the longitudinal shift, anharmonicity and the rest of the zone, so they can't show that a crystal is stable. Against 15 or more crystals' measurements, r²SCAN's and HSE06's highest frequency was typically 2 or 3% off, more if soft. Our DFT code gives the force constants, or VASP the forces on displaced atoms, from which our own scripts take them. The scripts impose the crystal's symmetry and the acoustic sum rule, and find the modes."}, "notes": ["Our DFT code calculated the vibrations at Γ by perturbation theory in RPBE, for the relaxed crystal, in its magnetic order and averaged over that order's domains."], "values": {"lowest_optical_vibration_at_Γ_in_cm⁻¹": 165, "highest_vibration_at_Γ_without_the_longitudinal_shift_in_cm⁻¹": 626}, "structure": {"origin_choice": 2, "cell": {"a": 8.468}, "sites": [["Zn", "8a", 0.125, 0.125, 0.125], ["Cr", "16d", 0.5, 0.5, 0.5], ["O", "32e", 0.2618, 0.2618, 0.2618]], "relaxed_in": "RPBE", "starting_structure": "a measured one from the Crystallography Open Database"}, "notes_on_the_results": {"notes": ["Optical vibrations at Γ in cm⁻¹, each with the element that has the largest share of its kinetic energy: 165 (×3, 56% Zn), 168 (×3, 96% Zn), 199 (×3, 82% Cr), 271 (×2, 99% Cr), 323 (×3, 69% Cr), 393 (×3, 100% O), 398 (93% Cr), 410 (×3, 82% O), 411 (×2, 100% O), 440 (×3, 67% O), 445 (×2, 99% O), 456 (×3, 97% O), 548 (×3, 99% O), 550 (×3, 77% O), 596 (93% O), 626 (100% O). In a polar crystal these are the transverse frequencies.", "Each element's frequency in cm⁻¹, if one of its atoms moved in every primitive cell, all in step, with the other atoms held, as a root mean square over sites and directions: Zn 186, Cr 309 and O 457. The root mean square of all the frequencies at Γ, with the three acoustic ones as zero, is 389 cm⁻¹."]}, "run_times": {"this_calculation": ["Our DFT code, RPBE DFPT Γ-point phonons with their ground state (28 atoms, 64 k-points, spin-polarised): 31 min on 16 vCPUs (Intel Xeon)."]}}